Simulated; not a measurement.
{"formula": "Eu2LuNbO6", "space_group": "P2_1/c", "property": "magnetic ground state among collinear orders", "method": {"name": "r²SCAN", "program": "dft", "known_error": "On compounds whose moments are Eu's in our tests, it told rightly whether a magnet has a net moment or is an antiferromagnet in 40 of 65, gave a net moment to 25 of the 51 antiferromagnets, and gave moments to all 6 that have no magnetic order. Its competing phases and elements may have used any of our builds. Put on one zero, their energies agreed within 0.13 meV per atom in nine of ten, but about one magnetic run in fifty ended in another state."}, "notes": ["The moments are spins alone, and a site's is that within a sphere whose radius is about 0.4 of its atom's shortest bond.", "r²SCAN can make the volume of a compound of divalent Eu 5% too small.", "r²SCAN puts europium's filled 4f states too high, so the real gap may be much wider than r²SCAN's."], "caution": "Some of these results are doubtful; see the notes after them.", "structure": {"cell": {"a": 5.713, "b": 5.836, "c": 9.921, "beta": 124.94}, "sites": [["Eu", "4e", 0.2625, 0.0472, 0.7499], ["Lu", "2a", 0, 0, 0], ["Nb", "2d", 0.5, 0, 0.5], ["O", "4e", 0.171, 0.0266, 0.2619], ["O", "4e", 0.2653, 0.6979, 0.0464], ["O", "4e", 0.3554, 0.2199, 0.0505]], "relaxed_in": "r²SCAN", "starting_structure": "a guess, made by putting other elements into another crystal's structure, and relaxing or resizing it with learned potentials"}, "values": {"magnetic_order": "antiferromagnetic", "kind_of_order_is_decided_in_this_method": true, "net_moment_μB_per_formula_unit": 0.0, "site_moments_μB": {"Eu": [6.62, -6.62]}, "list_of_orders": [{"order": "the ground state's order (spins opposed in all of the Eu–Eu pairs at 3.98 Å, all at 4.11 Å, none at 5.50 Å, none at 5.51 Å and none at 5.84 Å)", "energy_meV_per_magnetic_atom": -1.7}, {"order": "parallel spins", "energy_meV_per_magnetic_atom": 0}, {"order": "spins opposed in half of the Eu–Eu pairs at 3.98 Å, half at 4.11 Å, half at 5.50 Å, half at 5.51 Å and none at 5.84 Å", "energy_meV_per_magnetic_atom": 0.4}, {"order": "spins opposed in all of the Eu–Eu pairs at 3.98 Å, half at 4.11 Å, none at 5.50 Å, all at 5.51 Å and none at 5.84 Å", "energy_meV_per_magnetic_atom": 0.9}, {"order": "spins opposed in none of the Eu–Eu pairs at 3.98 Å, all at 4.11 Å, all at 5.50 Å, all at 5.51 Å and none at 5.84 Å", "energy_meV_per_magnetic_atom": 1.3}]}, "ground_state": {"method": "r²SCAN", "program": "dft", "energy_above_hull_meV_per_atom": 0}, "notes_on_the_results": {"notes": ["By their coarse meshes of k-points, the list's energies can be several meV off.", "Going by its formulas, the lowest mixture of competing phases holds more trivalent Eu than the crystal does. r²SCAN binds that ion too weakly, and so puts the crystal too low against that mixture.", "Spins are opposed in all of the Eu–Eu pairs at 3.98 Å and in all at 4.11 Å. The spins form alternating (011) layers, 2.4 Å apart. The pairs that O bridges at over 140° are Eu–O–Eu at 5.50 Å (159°) and 5.51 Å (160°), all parallel.", "This is the lowest state found from 13 collinear starts. The list's distances and energies, per Eu, are from rougher runs with fewer k-points, on the structure relaxed from parallel spins. With the full k-points, and relaxed only where that promised a gain, this state lies 1.7 meV per Eu below parallel spins. Relaxing this order promised next to no gain, so its structure is the one to which the parallel start relaxed. The list leaves out further states, from +1.0 up."]}}